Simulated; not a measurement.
{"formula": "NaCuTiS3", "space_group": "Pnma", "property": "refractive index and optical absorption", "method": {"name": "r²SCAN by independent particles, moved to HSE06's gap, without excitons, local fields, phonons or spin–orbit coupling", "program": "dft", "known_error": "In our tests on 54 crystals with direct gaps over 1.2 eV, it missed the refractive index measured below the gap by 3% on average, while Abbe numbers were about a quarter too high, and absorption near the edge was often only half the measured."}, "notes": ["The onsets share the error of HSE06's gap. In our tests on nine compounds of Cu with an early transition metal, HSE06 was usually too wide, by 0.3 eV on average, and in two such oxides of Ag it was within 0.25.", "The remaining notes are on the crystal's structure and ground state.", "r²SCAN puts Cu's and Ag's filled d levels too high, so such a compound's gap is typically 0.6 to 1.1 eV too narrow, and can close."], "caution": "Some of these results are doubtful; see the notes after them.", "structure": {"cell": {"a": 12.886, "b": 3.572, "c": 9.587}, "sites": [["Na", "4c", 0.234, 0.25, 0.0421], ["Cu", "4c", 0.4885, 0.25, 0.5947], ["Ti", "4c", 0.0116, 0.25, 0.3258], ["S", "4c", 0.0948, 0.25, 0.5653], ["S", "4c", 0.3665, 0.25, 0.761], ["S", "4c", 0.401, 0.25, 0.3728]], "relaxed_in": "r²SCAN", "starting_structure": "a calculated one from the Materials Project"}, "values": {"refractive_index_at_long_wavelengths": 2.97, "electronic_permittivity": 8.82, "refractive_index_at_589_nm": 3.67, "refractive_index_at_589_nm_by_polarisation": {"along a": 2.95, "along b": 3.44, "along c": 4.49}, "birefringence_at_long_wavelengths": 0.601, "birefringence_at_589_nm": 1.541, "abbe_number": null, "onset_of_direct_absorption_at_1_per_μm_eV": 1.12, "onset_above_band_gap_eV": 0.16, "onset_of_direct_absorption_at_10_per_μm_eV": 1.98, "direct_absorption_at_589_nm_per_μm": 16, "efficiency_of_an_ideal_solar_cell_0.5_μm_thick_by_direct_absorption_percent": 25.6}, "ground_state": {"method": "r²SCAN", "program": "dft", "energy_above_hull_meV_per_atom": 0, "magnetic_order": "none"}, "notes_on_the_results": {"notes": ["Every transition is moved up by 0.67 eV, which makes the least direct gap 0.96 eV, as in HSE06. That is also its band gap, to within 0.02 eV.", "The transition across r²SCAN's least direct gap, at Γ, is forbidden or nearly so: its Kane energy 2|p|²/m is under 0.01 eV. The first transition at that point whose mean Kane energy is 1 eV or more lies 1.13 eV higher.", "Some polarisation reaches 1 per μm at 1.06 eV, and at 1.64 eV all of them do, a spread of 0.58 eV. By axis, it is first reached at 1.64 eV along a, 1.06 eV along b and 1.26 eV along c.", "Up to 8 eV, the mean ε₂, smoothed, has peaks of 8.9 at 2.7 eV, 7.8 at 4.5 eV and 6.0 at 6.1 eV.", "Light of 589 nm lies above the direct gap, so the index there is the real part of a complex one, which we haven't tested and which can change fast with the wavelength. The mean index doesn't rise from 656 nm to 486, where it is 3.48 and 3.20, so it has no Abbe number.", "Sunlight (AM1.5G) offers 50.6 mA/cm² above the band gap of 0.96 eV, of which a film 500 nm thick on a mirror, with no reflection at its front, absorbs 41.9. With only the radiative loss of a perfect absorber with that gap, a film's efficiency would be 25.6%. That is as uncertain as the absorption near the edge.", "The shift exceeds the gap that it corrects, so the strength of the absorption near the edge is uncertain."]}, "run_times": {"this_property": ["HSE06 single point with band energies, 2 runs (24 atoms, 48 k-points): 48 s (bands at 2 k-points) and 53 s (bands at 5 k-points) on 32 vCPUs (AMD EPYC).", "HSE06 single point (24 atoms, 48 k-points): 90 s on 32 vCPUs (AMD EPYC).", "r²SCAN single point with independent-particle optics (24 atoms, 84 k-points, 107 empty bands): 36 min on 4 vCPUs (AMD EPYC).", "r²SCAN single point with independent-particle optics (24 atoms, 84 k-points, 1 k-point for the optics, 49 empty bands): 17 s on 16 vCPUs (AMD EPYC).", "Together these used 4.2 vCPU-hours."]}}